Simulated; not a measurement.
{"formula": "PH4Br", "space_group": "P4/nmm", "property": "phonon spectrum", "method": {"name": "harmonic phonons by finite displacements in r²SCAN+rVV10", "program": "The DFT code for the forces and phonopy 4.13 for the interpolation, with our own scripts for the force constants and sums", "known_error": "In our tests of r²SCAN on insulators without moments, the highest optical frequency at Γ, without any longitudinal shift, was typically 1.3% from the measured one (91 crystals) and the entropy at 298 K 1.2% (62), with nine in ten within about 6 and 4%, but one soft polar mode was 30% too low."}, "notes": ["The force constants are from frozen waves at 16 distinct wavevectors, on a superlattice that is at least 23 Å across.", "The LO–TO splitting is from Born charges and ε∞ found by perturbation theory with r²SCAN.", "The optical frequencies at Γ are without the shift of the longitudinal modes.", "The sums over the modes are given whether or not the crystal survives to each temperature, and leave out anharmonicity and thermal expansion.", "The low modes, which move whole molecules or free atoms against one another, weren't tested against measurement.", "An instability between the calculated wavevectors could be missed, as could a weak one to a uniform strain.", "The Debye temperature is that of a Debye spectrum with the same mean frequency, and can lie far from the usual one, which rests on the sound waves.", "The dispersion's lines are in the reciprocal axes of the conventional cell, and run from Γ up to the wave that doubles the primitive cell. A point with * is interpolated, which is least sure for the lowest branches, and can make a real mode imaginary. At ζ = 0 the longitudinal modes have their shift for that direction.", "The remaining notes are on the crystal's structure and ground state.", "In a crystal of molecules, the gap in r²SCAN+rVV10 was typically 35 to 45% narrower than by G₀W₀ in our tests."], "values": {"has_imaginary_modes": false, "highest_frequency_cm-1": 2484, "optical_frequencies_at_gamma_cm-1": [62, 62, 82, 111, 112, 112, 130, 130, 140, 370, 385, 385, 402, 402, 416, 931, 931, 937, 937, 946, 975, 1083, 1099, 1110, 1113, 2370, 2381, 2430, 2431, 2431, 2433, 2433, 2463], "highest_longitudinal_frequency_at_gamma_cm-1": 2484, "frequencies_at_zone_boundary_cm-1": {"X": [46, 46, 63, 63, 85, 85, 120, 120, 122, 122, 147, 147, 377, 377, 397, 397, 408, 408, 933, 933, 943, 943, 962, 962, 1097, 1097, 1105, 1105, 2378, 2378, 2429, 2429, 2432, 2432, 2450, 2450], "A": [58, 58, 67, 67, 71, 71, 90, 90, 130, 130, 137, 137, 381, 381, 395, 395, 413, 413, 928, 928, 951, 951, 955, 955, 1090, 1090, 1104, 1104, 2372, 2372, 2427, 2427, 2432, 2432, 2464, 2464], "R": [65, 65, 76, 76, 84, 84, 111, 111, 114, 114, 142, 142, 379, 379, 396, 396, 408, 408, 937, 937, 943, 943, 958, 958, 1095, 1095, 1099, 1099, 2382, 2382, 2428, 2428, 2430, 2430, 2456, 2456], "M": [72, 72, 78, 78, 93, 93, 98, 98, 113, 113, 164, 164, 380, 380, 390, 390, 413, 413, 930, 930, 955, 955, 961, 961, 1094, 1094, 1107, 1107, 2382, 2382, 2426, 2426, 2434, 2434, 2442, 2442], "Z": [74, 74, 75, 75, 90, 97, 97, 107, 126, 126, 128, 168, 368, 385, 385, 403, 403, 414, 937, 937, 945, 947, 947, 971, 1083, 1091, 1107, 1111, 2373, 2421, 2428, 2428, 2428, 2428, 2430, 2449]}, "dispersion_cm-1": {"(ζ, 0, 0)": {"ζ = 0": [0, 0, 0, 62, 62, 82, 111, 111, 130, 130, 140, 177, 370, 385, 385, 402, 404, 416, 931, 931, 937, 946, 954, 975, 1083, 1099, 1110, 1113, 2370, 2381, 2430, 2431, 2433, 2433, 2442, 2463], "ζ = 1/4*": [25, 34, 51, 58, 79, 79, 113, 113, 127, 133, 134, 169, 372, 383, 389, 403, 404, 413, 931, 936, 937, 945, 956, 971, 1087, 1100, 1106, 1111, 2373, 2381, 2429, 2432, 2432, 2433, 2444, 2459], "ζ = 1/2": [46, 46, 63, 63, 85, 85, 120, 120, 122, 122, 147, 147, 377, 377, 397, 397, 408, 408, 933, 933, 943, 943, 962, 962, 1097, 1097, 1105, 1105, 2378, 2378, 2429, 2429, 2432, 2432, 2450, 2450]}, "(ζ, ζ, 0)": {"ζ = 0": [0, 0, 0, 62, 62, 82, 111, 111, 130, 130, 140, 177, 370, 385, 385, 402, 404, 416, 931, 931, 937, 946, 954, 975, 1083, 1099, 1110, 1113, 2370, 2381, 2430, 2431, 2433, 2433, 2442, 2463], "ζ = 1/4": [45, 48, 65, 69, 80, 80, 105, 112, 114, 129, 147, 171, 373, 382, 390, 398, 408, 412, 931, 932, 944, 952, 957, 967, 1090, 1101, 1102, 1110, 2375, 2381, 2427, 2430, 2433, 2433, 2442, 2453], "ζ = 1/2": [72, 72, 78, 78, 93, 93, 98, 98, 113, 113, 164, 164, 380, 380, 390, 390, 413, 413, 930, 930, 955, 955, 961, 961, 1094, 1094, 1107, 1107, 2382, 2382, 2426, 2426, 2434, 2434, 2442, 2442]}, "(0, 0, ζ)": {"ζ = 0": [0, 0, 0, 62, 62, 82, 111, 111, 111, 130, 130, 197, 370, 385, 385, 402, 402, 416, 931, 931, 937, 937, 946, 978, 1083, 1099, 1110, 1113, 2370, 2381, 2430, 2431, 2431, 2433, 2433, 2484], "ζ = 1/4": [45, 45, 68, 71, 71, 87, 106, 106, 120, 128, 128, 185, 370, 385, 385, 402, 402, 415, 933, 933, 942, 942, 945, 974, 1083, 1095, 1108, 1112, 2371, 2397, 2430, 2430, 2430, 2431, 2431, 2470], "ζ = 1/2": [74, 74, 75, 75, 90, 97, 97, 107, 126, 126, 128, 168, 368, 385, 385, 403, 403, 414, 937, 937, 945, 947, 947, 971, 1083, 1091, 1107, 1111, 2373, 2421, 2428, 2428, 2428, 2428, 2430, 2449]}}, "density_of_states": {"bin_width_cm-1": 200, "percent_of_modes": [33, 10, 6, 0, 17, 11, 0, 0, 0, 0, 0, 5, 17]}, "mean_frequency_cm-1": 916, "mean_frequency_by_element_cm-1": {"P": 265, "H": 1289, "Br": 77}, "debye_temperature_of_the_mean_frequency_K": 1758, "widest_gap_cm-1": 1257, "branch_groups": [{"branches": 12, "range_cm-1": [0, 197], "kinetic_energy_percent": {"Br": 50, "P": 45}}, {"branches": 6, "range_cm-1": [368, 416], "kinetic_energy_percent": {"H": 100}}, {"branches": 6, "range_cm-1": [928, 978], "kinetic_energy_percent": {"H": 94}}, {"branches": 4, "range_cm-1": [1083, 1113], "kinetic_energy_percent": {"H": 100}}, {"branches": 8, "range_cm-1": [2370, 2484], "kinetic_energy_percent": {"H": 97}}], "zero_point_energy_meV_per_atom": 170.4, "vibrational_free_energy_meV_per_atom": {"50 K": 170, "100 K": 168, "200 K": 157, "298 K": 141, "600 K": 69, "1000 K": -68}, "vibrational_entropy_J_per_K_mol_atoms": {"50 K": 2.6, "100 K": 6.8, "200 K": 13.0, "298 K": 17.6, "600 K": 27.9, "1000 K": 37.5}, "isochoric_heat_capacity_J_per_K_mol_atoms": {"50 K": 4.6, "100 K": 7.5, "200 K": 10.4, "298 K": 12.6, "600 K": 17.1, "1000 K": 20.4}, "isochoric_specific_heat_at_298_K_J_per_g_K": 0.656, "mean_on_site_force_constant_N_per_m": {"P": 585, "H": 139, "Br": 32}, "rms_displacement_along_one_axis_at_298_K_Å": {"P": 0.15, "H": 0.21, "Br": 0.147}, "rms_displacement_along_one_axis_at_0_K_Å": {"P": 0.068, "H": 0.154, "Br": 0.055}, "rms_displacement_by_axis_at_298_K_Å": {"P": {"c": 0.142, "perpendicular to c": 0.153}, "H": {"c": 0.21, "perpendicular to c": 0.21}, "Br": {"c": 0.14, "perpendicular to c": 0.15}}}, "measured": ["Measured: standard entropy 110 J/(mol K) (298 K).", "Measured: standard entropy 110.04 J/(mol K) (298 K).", "Measured: standard entropy 26.3 cal/(mol K) (298 K)."], "structure": {"origin_choice": 2, "cell": {"a": 5.921, "c": 4.353}, "sites": [["P", "2a", 0.75, 0.25, 0], ["H", "8i", 0.25, 0.5579, 0.1895], ["Br", "2c", 0.25, 0.25, 0.6145]], "relaxed_in": "r²SCAN+rVV10", "starting_structure": "a calculated one from the Materials Project"}, "ground_state": {"method": "r²SCAN+rVV10", "program": "dft", "energy_above_hull_meV_per_atom": 0, "magnetic_order": "none"}, "notes_on_the_results": {"notes": ["The zone's boundary is listed only where a wave doubles the cell. The softest mode there has 82% of its kinetic energy on Br and 16% on P, and moves the atoms mostly perpendicular to c. Br moves furthest."]}, "run_times": {"this_property": ["r²SCAN+rVV10 single point, 9 runs (12 atoms, 64 k-points): 14 to 22 s each on 4 vCPUs (Intel Xeon), summing to 2.8 min.", "r²SCAN+rVV10 single point, 96 runs: from 4 s (24 atoms, 32 k-points) to 31 s (96 atoms, 8 k-points) on 16 vCPUs, summing to 21 min.", "r²SCAN DFPT permittivity and Born charges with their ground state (12 atoms, 54 k-points, further k-points of its own for the field's response): 26 s on 4 vCPUs (Intel Xeon).", "phonopy, phonon spectrum and thermal properties from given force constants (12 atoms): 4 s on 4 vCPUs (AMD EPYC).", "phonopy, phonon density of states from given force constants (12 atoms): 4 s on 4 vCPUs (AMD EPYC).", "phonopy, phonon dispersion from given force constants (12 atoms): 3 s on 4 vCPUs (AMD EPYC).", "Together these used 5.8 vCPU-hours."]}}